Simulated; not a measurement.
{"formula": "Li2MoO4", "space_group": "R-3", "property": "the electronic and static permittivities, Born charges and optical vibrations at Γ", "method": {"name": "the dielectric response, starting from the crystal as relaxed in revPBE", "program": "our DFT code", "run_in": "revPBE", "as_run": ["Our DFT code calculated the response to a field and the vibrations at Γ by perturbation theory in revPBE, for the relaxed crystal."], "by_quantity": ["birefringence: revPBE, of the electrons alone, at long wavelengths; in size", "refractive index: revPBE, of the electrons alone, at long wavelengths"], "in_general": "Perturbation theory gives the electronic permittivity and, except in most magnets, the Born charges. Where it can't take the ground state's functional, another stands in. Harmonic vibrations give the ions' part. Against measurements, r²SCAN's electronic permittivity was typically 5% off (HSE06's 2%), at worst 31% high or 66% low, and the top frequency 3%. Across 120 crystals, r²SCAN's static permittivity was typically 4% off below 20, and 21% above. Our DFT code gives the electrons' response and force constants. A repeat uses VASP. Our own scripts take slopes where runs give only forces or Berry phases, impose symmetry and sum rules, find the modes, and apply Gonze and Lee's formulas."}, "notes": ["Our DFT code calculated the response to a field and the vibrations at Γ by perturbation theory in revPBE, for the relaxed crystal."], "structure": {"cell": {"a": 14.743, "c": 9.834}, "sites": [["Li", "18f", 0.0167, 0.2105, 0.4146], ["Li", "18f", 0.0175, 0.2111, 0.085], ["Mo", "18f", 0.0146, 0.2106, 0.75], ["O", "18f", 0.0014, 0.3244, 0.7491], ["O", "18f", 0.0818, 0.2087, 0.6001], ["O", "18f", 0.0819, 0.2094, 0.9005], ["O", "18f", 0.098, 0.2114, 0.2494]], "relaxed_in": "revPBE", "starting_structure": "a measured one from the Crystallography Open Database"}, "values": {"electronic_permittivity": 2.72, "static_permittivity": 5.7, "refractive_index": 1.65, "birefringence": 0.008, "lowest_optical_vibration_at_Γ_in_cm⁻¹": 60, "highest_vibration_at_Γ_without_the_longitudinal_shift_in_cm⁻¹": 882, "highest_vibration_at_Γ_with_the_longitudinal_shift_in_cm⁻¹": 892}, "notes_on_the_results": {"notes": ["Electronic permittivity ε∞, with the ions held: 2.71 in the plane of a and b and 2.74 along c, with a mean of 2.72. Well below the gap and above the vibrations, the mean gives a refractive index of 1.650, and the birefringence is 0.008, with the higher index for a field along c.", "Born charges in e, as means over directions, with their range over an element's sites: Li +1.20 to +1.21, Mo +3.36, O −1.46 to −1.42.", "Static permittivity, with the ions free and the cell held: 5.58 in the plane of a and b and 6.08 along c, with a mean of 5.75. Of the 3.02 that the ions add to the mean, 0.64 comes from the vibration at 366 cm⁻¹ (kinetic energy 52% Li and 47% O), 0.43 from that at 303 cm⁻¹ (56% O and 44% Li) and 0.33 from that at 799 cm⁻¹ (79% O and 21% Mo). The lowest vibration that adds 0.1 or more is at 273 cm⁻¹ (60% Li, 28% O and 11% Mo), and adds 0.11. The polar vibrations' mean frequency, weighted by what each adds and taken over inverse squares, is 361 cm⁻¹. That leaves out those under 267 cm⁻¹, which together add only 0.09.", "Optical vibrations at Γ, without the longitudinal shift, run from 60 to 882 cm⁻¹, and number 123. The lowest one's kinetic energy is 51% Mo and 45% O, and the highest one's 98% O. With the field that a long polar wave brings, the highest frequency in any direction is 892 cm⁻¹, and that vibration's kinetic energy is 81% O and 18% Mo."]}, "run_times": {"this_calculation": ["Our DFT code, revPBE DFPT Γ-point phonons, permittivity and Born charges with their ground state (42 atoms, 3×3×3 k-mesh, 3×3×3 k-mesh for the density and further k-points of its own for the field's response): 2.3 min on 16 vCPUs (Intel Xeon)."]}}